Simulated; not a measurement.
{"material": "Sr₀.₅Pb₀.₅SnO₃/La₀.₅Y₀.₅ScO₃ on KTaO₃(001)", "family": "junctions of perovskite oxides", "design": {"substrate": "KTaO3", "face": "001", "first": "Sr0.5Pb0.5SnO3", "second": "La0.5Y0.5ScO3"}, "junction": "Sr₀.₅Pb₀.₅SnO₃/La₀.₅Y₀.₅ScO₃ on KTaO₃(001)", "structure": "perovskite", "substrate": "KTaO₃", "face": "(001)", "method": {"program": "dft", "version": "0.2.0 for most permittivities and relaxations of superlattices", "settings": "PAW at 520 eV. Each layer is relaxed in r²SCAN as a strained bulk crystal. Its band edges are those of a dielectric-dependent hybrid, which is PBE0 with its share of exact exchange set once to the inverse of the layer's electronic permittivity in r²SCAN. r²SCAN adds the shifts from a finer k-mesh and from spin–orbit coupling. The potentials at the atoms of an r²SCAN superlattice line up the two layers, whose middles are held while the interfaces relax, and the barriers are the mean of its two interfaces'."}, "check_against_measurements": {"summary": "The barrier for holes was compared with five measured junctions (Schafranek et al., 2011; Treske et al., 2015; Baniecki et al., 2017; Kim et al., 2019; Hoffmann et al., 2026), which are too few for a verdict. Two of the five are photoemission values that their authors think 0.3 and 0.4 eV too small, and two more junctions were left out since laboratories disagree. Its mean error was 0.58 eV in a value, more than the measured values' mean size of 0.34 eV, and 0.43 eV in a change between two junctions, which beats predicting no change (0.73 eV) only through one of the five. Two barriers calculated as 1.1 eV were measured as 0.16 and 0.30 eV, and one calculated as −0.54 eV as 0.15 eV. HSE06, which hadn't been chosen beforehand, did better on the same five, with 0.37 eV in a value and 0.16 eV in a change. The barrier for electrons did worse than predicting no change, with a mean error of 1.2 eV on six junctions, whose values were derived from valence offsets and gaps, or from tunnelling fits that their authors call underestimates (Kim et al., 2017 and 2019; Cho et al., 2021). Alloys and the gaps are unchecked.", "properties": {"barrier for holes": {"bar": "missed, with too few cases, an error in a change of 0.43 eV, against a bar of 0.35 and 0.73 for predicting no change, and an error in a value of 0.58 eV, against a bar of 0.17", "least_change_taken_as_resolved": "0.75 eV"}}, "failed": {"barrier for electrons": "an error in a change of 0.83 eV, against a bar of 0.13 and 0.27 for predicting no change"}}, "warnings": "An alloy is one small ordered cell, the interfaces are undoped, and the atoms don't vibrate. Whether a layer could be grown, or would relax its strain, separate or take another structure, is untested. Each bulk layer keeps a centre of inversion, so a ferroelectric is calculated unpolarised. The superlattice's free planes can polarise. In five junctions with a titanate, barring their moves in the plane changed the r²SCAN line-up by up to 0.05 eV. Relaxed in the DFT code's r²SCAN, eleven alloys' lattice constants lay from 0.1% below to 0.8% above the interpolated ones, so an alloy's strains can be out by that much. Two B cations in equal amounts are in rock-salt order, whose gap may be far from a random alloy's. The layers share an AO plane at one interface and a BO₂ plane at the other, and the barriers are the mean of the two. Those planes leave no charge even where the cations' valences differ, so any electron gas is left out.", "definitions": "The barrier for electrons is the second layer's conduction edge less the first's, and that for holes is the first's valence edge less the second's. Of the four methods, the last is the result, and the only one that the check against measurements speaks of. The substrate only sets the lattice in the plane. Strain is positive under tension, against a lattice that in an alloy is interpolated linearly between calculated ones.", "barriers_from_the_first_layer_into_the_second_eV": {"r²SCAN": {"electrons": 1.926, "holes": 0.305}, "HSE06": {"electrons": 2.39, "holes": 0.491}, "dielectric-dependent hybrid": {"electrons": 2.409, "holes": 0.529}, "that hybrid with spin–orbit coupling": {"electrons": 2.424, "holes": 0.524}}, "calculated_alignment": "straddling (type I)", "layers": [{"material": "Sr₀.₅Pb₀.₅SnO₃", "is_an_ordered_model_of_an_alloy": true, "strains_along_the_cell_vectors_in_the_plane_percent": [-1.71, -1.71], "principal_strains_in_the_plane_percent": [-1.71, -1.71], "strain_along_the_growth_percent": 1.72, "mean_bonds_A": {"Sn–O": 2.054}, "mean_B_O_B_angles_degrees": {"in the plane": 156.8, "across the plane": 162.4}, "electronic_permittivity_r2scan": 4.71, "share_of_exact_exchange": 0.212, "orbitals_of_the_edges_r2scan": {"valence": {"O 2s": 0.009, "O 2p": 0.683, "Sn 5p": 0.017, "Pb 6s": 0.29}, "conduction": {"O 2s": 0.151, "O 2p": 0.251, "Sn 5s": 0.536, "Sr 5s": 0.016, "Pb 6s": 0.042}}, "gap_eV": {"r²SCAN": 2.336, "HSE06": 2.986, "dielectric-dependent hybrid": 3.392, "that hybrid with spin–orbit coupling": 3.373}, "structure_before_relaxing_A": {"symbols": ["O", "O", "O", "O", "O", "O", "O", "O", "O", "O", "O", "O", "Sn", "Sn", "Sn", "Sn", "Sr", "Pb", "Sr", "Pb"], "cell": [[5.643, 0.0, 0.0], [0.0, 5.643, 0.0], [0.0, 0.0, 8.203308]], "positions": [[1.269675, 1.551825, -0.205083], [4.091175, 1.269675, 0.205083], [1.551825, 4.373325, -0.205083], [4.373325, 4.091175, 0.205083], [0.28215, 0.0, 2.050827], [2.53935, 2.8215, 2.050827], [1.269675, 1.551825, 4.306737], [4.091175, 1.269675, 3.896571], [1.551825, 4.373325, 4.306737], [4.373325, 4.091175, 3.896571], [-0.28215, 0.0, 6.152481], [3.10365, 2.8215, 6.152481], [0.0, 0.0, 0.0], [2.8215, 2.8215, 0.0], [0.0, 0.0, 4.101654], [2.8215, 2.8215, 4.101654], [2.8215, 0.0, 2.050827], [0.0, 2.8215, 2.050827], [2.8215, 0.0, 6.152481], [0.0, 2.8215, 6.152481]]}, "structure_after_relaxing_A": {"symbols": ["O", "O", "O", "O", "O", "O", "O", "O", "O", "O", "O", "O", "Sn", "Sn", "Sn", "Sn", "Sr", "Pb", "Sr", "Pb"], "cell": [[5.643, 0.0, 0.0], [0.0, 5.643, 0.0], [0.0, 0.0, 8.25855]], "positions": [[1.197929, 1.622933, 7.978097], [3.973208, 1.155487, 0.185172], [1.669792, 4.487513, 8.073378], [4.445071, 4.020067, 0.280453], [0.306639, 0.077676, 2.064638], [2.500229, 2.831061, 2.064638], [1.197929, 1.622933, 4.409728], [3.973208, 1.155487, 3.944103], [1.669792, 4.487513, 4.314447], [4.445071, 4.020067, 3.848822], [5.336361, -0.077676, 6.193913], [3.142771, 2.811939, 6.193913], [0.0, -0.0, -0.0], [2.8215, 2.8215, 0.0], [0.0, -0.0, 4.129275], [2.8215, 2.8215, 4.129275], [2.85455, -0.130983, 2.064638], [0.011729, 2.715049, 2.064638], [2.78845, 0.130983, 6.193913], [-0.011729, 2.927951, 6.193913]]}}, {"material": "La₀.₅Y₀.₅ScO₃", "is_an_ordered_model_of_an_alloy": true, "strains_along_the_cell_vectors_in_the_plane_percent": [-0.18, -0.18], "principal_strains_in_the_plane_percent": [-0.18, -0.18], "strain_along_the_growth_percent": 0.44, "mean_bonds_A": {"Sc–O": 2.102}, "mean_B_O_B_angles_degrees": {"in the plane": 144.9, "across the plane": 142.4}, "electronic_permittivity_r2scan": 4.5, "share_of_exact_exchange": 0.222, "orbitals_of_the_edges_r2scan": {"valence": {"O 2p": 0.953, "La 5p": 0.012, "La 5d": 0.012, "Y 4d": 0.014}, "conduction": {"O 2p": 0.038, "Sc 3d": 0.687, "La 5d": 0.099, "La 4f": 0.152, "Y 4d": 0.022}}, "gap_eV": {"r²SCAN": 4.566, "HSE06": 5.866, "dielectric-dependent hybrid": 6.331, "that hybrid with spin–orbit coupling": 6.321}, "structure_before_relaxing_A": {"symbols": ["O", "O", "O", "O", "O", "O", "O", "O", "O", "O", "O", "O", "Sc", "Sc", "Sc", "Sc", "La", "Y", "La", "Y"], "cell": [[5.643, 0.0, 0.0], [0.0, 5.643, 0.0], [0.0, 0.0, 8.003498]], "positions": [[1.269675, 1.551825, -0.200076], [4.091175, 1.269675, 0.200076], [1.551825, 4.373325, -0.200076], [4.373325, 4.091175, 0.200076], [0.282166, 0.0, 2.000874], [2.539334, 2.8215, 2.000874], [1.269675, 1.551825, 4.201825], [4.091175, 1.269675, 3.801673], [1.551825, 4.373325, 4.201825], [4.373325, 4.091175, 3.801673], [-0.282166, 0.0, 6.002623], [3.103666, 2.8215, 6.002623], [0.0, 0.0, 0.0], [2.8215, 2.8215, 0.0], [0.0, 0.0, 4.001749], [2.8215, 2.8215, 4.001749], [2.8215, 0.0, 2.000874], [0.0, 2.8215, 2.000874], [2.8215, 0.0, 6.002623], [0.0, 2.8215, 6.002623]]}, "structure_after_relaxing_A": {"symbols": ["O", "O", "O", "O", "O", "O", "O", "O", "O", "O", "O", "O", "Sc", "Sc", "Sc", "Sc", "La", "Y", "La", "Y"], "cell": [[5.643, 0.0, 0.0], [0.0, 5.643, 0.0], [0.0, 0.0, 8.029821]], "positions": [[1.105061, 1.724743, 7.507759], [3.960881, 1.139293, 0.436399], [1.682119, 4.503707, 7.593422], [4.537939, 3.918257, 0.522063], [0.555548, 0.317424, 2.007455], [2.112022, 2.980542, 2.007455], [1.105061, 1.724743, 4.536973], [3.960881, 1.139293, 3.578512], [1.682119, 4.503707, 4.45131], [4.537939, 3.918257, 3.492848], [5.087452, -0.317424, 6.022366], [3.530978, 2.662458, 6.022366], [0.0, 0.0, 0.0], [2.8215, 2.8215, 0.0], [0.0, 0.0, 4.014911], [2.8215, 2.8215, 4.014911], [2.872534, -0.259644, 2.007455], [-0.092194, 2.536216, 2.007455], [2.770466, 0.259644, 6.022366], [0.092194, 3.106784, 6.022366]]}}], "superlattice": {"thicknesses_A": {"La₀.₅Y₀.₅ScO₃": 22.1, "Sr₀.₅Pb₀.₅SnO₃": 26.8}, "atoms_held": [1, 3, 6, 8, 11, 14, 17, 20, 23, 26, 29, 31, 34, 36, 39, 42, 45, 48, 51, 53, 56, 59, 63, 66, 70, 73, 76, 79, 82, 85, 89, 92, 95, 98, 102, 105, 108, 111, 115, 118], "structure_before_relaxing_A": {"symbols": ["O", "O", "O", "O", "O", "O", "O", "O", "O", "O", "O", "O", "O", "O", "O", "O", "O", "O", "O", "O", "O", "O", "O", "O", "O", "O", "O", "O", "O", "O", "O", "O", "O", "Sc", "Sc", "Sc", "Sc", "Sc", "Sc", "Sc", "Sc", "Sc", "Sc", "Sc", "La", "La", "La", "Y", "Y", "Y", "La", "La", "Y", "Y", "Y", "O", "O", "O", "O", "O", "O", "O", "O", "O", "O", "O", "O", "O", "O", "O", "O", "O", "O", "O", "O", "O", "O", "O", "O", "O", "O", "O", "O", "O", "O", "O", "O", "O", "O", "O", "O", "O", "O", "O", "Sn", "Sn", "Sn", "Sn", "Sn", "Sn", "Sn", "Sn", "Sn", "Sn", "Sn", "Sn", "Sn", "Sr", "Sr", "Sr", "Pb", "Pb", "Pb", "Sr", "Sr", "Sr", "Sr", "Pb", "Pb", "Pb"], "cell": [[5.643, 0.0, 0.0], [0.0, 5.643, 0.0], [0.0, 0.0, 48.922295]], "positions": [[1.105061, 1.724743, 48.400233], [1.105061, 1.724743, 7.507759], [1.105061, 1.724743, 15.53758], [3.960881, 1.139293, 8.46622], [3.960881, 1.139293, 16.496041], [1.682119, 4.503707, 48.485896], [1.682119, 4.503707, 7.593422], [1.682119, 4.503707, 15.623243], [4.537939, 3.918257, 8.551884], [4.537939, 3.918257, 16.581705], [0.555548, 0.317424, 2.007455], [0.555548, 0.317424, 10.037276], [0.555548, 0.317424, 18.067097], [2.112022, 2.980542, 2.007455], [2.112022, 2.980542, 10.037276], [2.112022, 2.980542, 18.067097], [1.105061, 1.724743, 4.536973], [1.105061, 1.724743, 12.566794], [1.105061, 1.724743, 20.596615], [3.960881, 1.139293, 3.578512], [3.960881, 1.139293, 11.608333], [3.960881, 1.139293, 19.638154], [1.682119, 4.503707, 4.45131], [1.682119, 4.503707, 12.481131], [1.682119, 4.503707, 20.510952], [4.537939, 3.918257, 3.492848], [4.537939, 3.918257, 11.522669], [4.537939, 3.918257, 19.55249], [5.087452, 5.325576, 6.022366], [5.087452, 5.325576, 14.052187], [3.530978, 2.662458, 6.022366], [3.530978, 2.662458, 14.052187], [3.530978, 2.662458, 22.082008], [-0.0, -0.0, -0.0], [-0.0, -0.0, 8.029821], [-0.0, -0.0, 16.059642], [2.8215, 2.8215, 8.029821], [2.8215, 2.8215, 16.059642], [-0.0, -0.0, 4.014911], [-0.0, -0.0, 12.044732], [-0.0, -0.0, 20.074553], [2.8215, 2.8215, 4.014911], [2.8215, 2.8215, 12.044732], [2.8215, 2.8215, 20.074553], [2.872534, 5.383356, 2.007455], [2.872534, 5.383356, 10.037276], [2.872534, 5.383356, 18.067097], [5.550806, 2.536216, 2.007455], [5.550806, 2.536216, 10.037276], [5.550806, 2.536216, 18.067097], [2.770466, 0.259644, 6.022366], [2.770466, 0.259644, 14.052187], [0.092194, 3.106784, 6.022366], [0.092194, 3.106784, 14.052187], [0.092194, 3.106784, 22.082008], [1.197929, 1.622933, 23.866192], [1.197929, 1.622933, 32.124742], [1.197929, 1.622933, 40.383292], [3.973208, 1.155487, 24.331817], [3.973208, 1.155487, 32.590367], [3.973208, 1.155487, 40.848917], [3.973208, 1.155487, 0.185172], [1.669792, 4.487513, 23.961473], [1.669792, 4.487513, 32.220023], [1.669792, 4.487513, 40.478573], [4.445071, 4.020067, 24.427098], [4.445071, 4.020067, 32.685648], [4.445071, 4.020067, 40.944198], [4.445071, 4.020067, 0.280453], [0.306639, 0.077676, 26.211283], [0.306639, 0.077676, 34.469833], [0.306639, 0.077676, 42.728383], [2.500229, 2.831061, 26.211283], [2.500229, 2.831061, 34.469833], [2.500229, 2.831061, 42.728383], [1.197929, 1.622933, 28.556373], [1.197929, 1.622933, 36.814923], [1.197929, 1.622933, 45.073473], [3.973208, 1.155487, 28.090748], [3.973208, 1.155487, 36.349298], [3.973208, 1.155487, 44.607848], [1.669792, 4.487513, 28.461092], [1.669792, 4.487513, 36.719642], [1.669792, 4.487513, 44.978192], [4.445071, 4.020067, 27.995467], [4.445071, 4.020067, 36.254017], [4.445071, 4.020067, 44.512567], [5.336361, 5.565324, 22.082008], [5.336361, 5.565324, 30.340558], [5.336361, 5.565324, 38.599108], [5.336361, 5.565324, 46.857658], [3.142771, 2.811939, 30.340558], [3.142771, 2.811939, 38.599108], [3.142771, 2.811939, 46.857658], [-0.0, -0.0, 24.146645], [-0.0, -0.0, 32.405195], [-0.0, -0.0, 40.663745], [2.8215, 2.8215, 24.146645], [2.8215, 2.8215, 32.405195], [2.8215, 2.8215, 40.663745], [2.8215, 2.8215, -0.0], [-0.0, -0.0, 28.27592], [-0.0, -0.0, 36.53447], [-0.0, -0.0, 44.79302], [2.8215, 2.8215, 28.27592], [2.8215, 2.8215, 36.53447], [2.8215, 2.8215, 44.79302], [2.85455, 5.512017, 26.211283], [2.85455, 5.512017, 34.469833], [2.85455, 5.512017, 42.728383], [0.011729, 2.715049, 26.211283], [0.011729, 2.715049, 34.469833], [0.011729, 2.715049, 42.728383], [2.78845, 0.130983, 22.082008], [2.78845, 0.130983, 30.340558], [2.78845, 0.130983, 38.599108], [2.78845, 0.130983, 46.857658], [5.631271, 2.927951, 30.340558], [5.631271, 2.927951, 38.599108], [5.631271, 2.927951, 46.857658]]}, "structure_after_relaxing_A": {"symbols": ["O", "O", "O", "O", "O", "O", "O", "O", "O", "O", "O", "O", "O", "O", "O", "O", "O", "O", "O", "O", "O", "O", "O", "O", "O", "O", "O", "O", "O", "O", "O", "O", "O", "Sc", "Sc", "Sc", "Sc", "Sc", "Sc", "Sc", "Sc", "Sc", "Sc", "Sc", "La", "La", "La", "Y", "Y", "Y", "La", "La", "Y", "Y", "Y", "O", "O", "O", "O", "O", "O", "O", "O", "O", "O", "O", "O", "O", "O", "O", "O", "O", "O", "O", "O", "O", "O", "O", "O", "O", "O", "O", "O", "O", "O", "O", "O", "O", "O", "O", "O", "O", "O", "O", "Sn", "Sn", "Sn", "Sn", "Sn", "Sn", "Sn", "Sn", "Sn", "Sn", "Sn", "Sn", "Sn", "Sr", "Sr", "Sr", "Pb", "Pb", "Pb", "Sr", "Sr", "Sr", "Sr", "Pb", "Pb", "Pb"], "cell": [[5.643, 0.0, 0.0], [0.0, 5.643, 0.0], [0.0, 0.0, 48.922295]], "positions": [[1.126189, 1.736738, 48.678456], [1.105061, 1.724743, 7.507759], [1.106941, 1.720072, 15.529074], [3.960881, 1.139293, 8.46622], [3.946313, 1.132474, 16.497919], [1.789728, 4.59189, 48.696005], [1.682119, 4.503707, 7.593422], [1.67401, 4.501935, 15.624994], [4.537939, 3.918257, 8.551884], [4.52795, 3.925189, 16.63186], [0.50727, 0.282325, 2.020641], [0.555548, 0.317424, 10.037276], [0.546198, 0.328951, 18.079265], [2.158077, 2.952343, 2.019213], [2.112022, 2.980542, 10.037276], [2.111884, 2.978882, 18.07523], [1.113437, 1.728315, 4.52359], [1.105061, 1.724743, 12.566794], [1.044997, 1.768868, 20.561669], [3.96732, 1.144257, 3.589975], [3.960881, 1.139293, 11.608333], [3.95798, 1.169461, 19.639885], [1.700446, 4.513658, 4.43461], [1.682119, 4.503707, 12.481131], [1.613369, 4.466934, 20.485709], [4.553585, 3.908035, 3.49042], [4.537939, 3.918257, 11.522669], [4.526187, 3.9248, 19.666217], [5.088579, 5.319208, 6.023923], [5.087452, 5.325576, 14.052187], [3.536899, 2.663898, 6.026354], [3.530978, 2.662458, 14.052187], [3.461696, 2.741253, 22.140079], [0.036828, -0.031214, -0.040879], [0.0, 0.0, 8.029821], [-0.004846, 0.007492, 16.070273], [2.8215, 2.8215, 8.029821], [2.816162, 2.822143, 16.071892], [-0.00602, -0.011201, 4.018028], [0.0, 0.0, 12.044732], [0.00664, 0.03328, 20.087944], [2.850046, 2.833654, 4.033724], [2.8215, 2.8215, 12.044732], [2.773725, 2.819467, 20.0873], [2.84603, 5.4322, 2.008317], [2.872534, 5.383356, 10.037276], [2.866151, 5.391716, 18.090745], [5.562451, 2.500023, 1.995374], [5.550806, 2.536216, 10.037276], [5.538906, 2.550879, 18.131639], [2.769857, 0.261818, 6.025079], [2.770466, 0.259644, 14.052187], [0.098303, 3.102103, 6.021081], [0.092194, 3.106784, 14.052187], [0.065887, 3.162079, 21.986508], [1.100827, 1.708322, 23.650229], [1.197929, 1.622933, 32.124742], [1.196577, 1.621311, 40.376322], [3.908246, 1.12786, 24.434886], [3.973208, 1.155487, 32.590367], [3.973548, 1.160482, 40.850013], [4.0204, 1.255145, 0.438278], [1.560036, 4.397566, 23.736678], [1.669792, 4.487513, 32.220023], [1.665222, 4.488365, 40.465331], [4.43672, 4.021465, 24.493765], [4.445071, 4.020067, 32.685648], [4.440622, 4.022494, 40.939162], [4.477212, 3.96447, 0.511525], [0.370802, 0.038812, 26.167931], [0.306639, 0.077676, 34.469833], [0.314908, 0.078976, 42.73019], [2.44984, 2.866861, 26.176641], [2.500229, 2.831061, 34.469833], [2.480096, 2.844195, 42.720934], [1.220291, 1.599811, 28.570812], [1.197929, 1.622933, 36.814923], [1.208865, 1.621091, 45.081814], [3.98783, 1.166277, 28.056218], [3.973208, 1.155487, 36.349298], [3.982413, 1.189302, 44.548229], [1.658676, 4.473697, 28.471453], [1.669792, 4.487513, 36.719642], [1.65884, 4.486208, 44.993358], [4.430273, 4.03739, 27.957956], [4.445071, 4.020067, 36.254017], [4.410551, 4.050213, 44.478999], [5.187285, 5.390452, 22.139895], [5.33137, 5.561705, 30.328862], [5.336361, 5.565324, 38.599108], [5.301394, 5.689106, 46.836114], [3.148549, 2.812388, 30.328481], [3.142771, 2.811939, 38.599108], [3.168604, 2.758438, 46.868399], [-0.038256, 0.039057, 24.119805], [0.0, 0.0, 32.405195], [-0.001227, 0.000649, 40.666447], [2.831949, 2.821244, 24.103645], [2.8215, 2.8215, 32.405195], [2.814858, 2.823652, 40.663897], [2.796262, 2.846605, 0.002913], [0.008932, 0.005931, 28.255814], [0.0, 0.0, 36.53447], [-0.015601, -0.003332, 44.797897], [2.813264, 2.816119, 28.255811], [2.8215, 2.8215, 36.53447], [2.821564, 2.833373, 44.783491], [2.866041, 5.476328, 26.241147], [2.85455, 5.512017, 34.469833], [2.847916, 5.514005, 42.718066], [-0.026958, 2.759778, 26.184294], [0.011729, 2.715049, 34.469833], [-0.007973, 2.711796, 42.726659], [2.769394, 0.221782, 22.067973], [2.787923, 0.130563, 30.340244], [2.78845, 0.130983, 38.599108], [2.786097, 0.155822, 46.798819], [5.634567, 2.930409, 30.342103], [5.631271, 2.927951, 38.599108], [5.662471, 2.823869, 46.86016]]}}, "run_times": ["r²SCAN relaxation of a strained layer in the DFT code, 4 runs (20 atoms): 45 to 107 s each on 16 vCPUs (AMD EPYC, Intel Xeon).", "r²SCAN bands and permittivity of a strained layer in the DFT code, 2 runs (20 atoms): 114 to 161 s each on 16 vCPUs (AMD EPYC).", "r²SCAN, HSE06, dielectric-dependent hybrid and spin–orbit levels of a strained layer in the DFT code, 2 runs (20 atoms): 113 to 199 s each on 16 vCPUs (AMD EPYC, Intel Xeon).", "r²SCAN relaxation of the superlattice (120 atoms): 342 s on 16 vCPUs (Intel Xeon)."]}